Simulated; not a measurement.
{"formula": "Na4Er3YSe8", "space_group": "R-3m", "property": "effective masses", "method": {"name": "r²SCAN+rVV10 without spin–orbit coupling or phonons, as the bare bands' conductivity masses, averaged over each edge's carriers at 300 K", "program": "Our DFT code and BoltzTraP2 26.3.1", "known_error": "We have no test with 4f electrons in the core, and in our tests against HSE06 with spin–orbit coupling, r²SCAN's mean masses were 8% off for the electrons of 12 semiconductors and 13% off for the holes of nine, which were mostly too light."}, "notes": ["A carrier's mass is the harmonic mean over directions.", "The distance to the next band is the least at one k-point, among the states within 0.1 eV of the edge.", "Real 4f levels, which are left out, can lie within the gap, and then take the place of a band edge.", "Spin–orbit coupling splits a degenerate valence top, and can make the holes' density-of-states mass lighter.", "The calculated cell is nearly 4 copies of a smaller one. That folds the bands, so the next band can be the same one, brought from another wavevector.", "The remaining notes are on the crystal's structure and ground state.", "Er is calculated as trivalent, with its 4f electrons held in the core, so their moment and levels are left out. Its PAW file is pslibrary's, regenerated with an added f projector that was set by agreement with VASP.", "The gap in r²SCAN+rVV10 is usually too narrow, but the 4f levels that are left out, above all Pr's and Tb's, can really lie inside a wide gap, and make the real one narrower still."], "values": {"electron_mass_mₑ": 0.53, "electron_masses_by_direction_mₑ": {"in the ab plane": 0.47, "along c": 0.71}, "electron_density_of_states_mass_mₑ": 1.2, "effective_density_of_conduction_states_at_300_K_per_cm3": 3.2e+19, "distance_to_the_next_conduction_band_eV": 0.0, "hole_mass_mₑ": 0.73, "hole_masses_by_direction_mₑ": {"in the ab plane": 0.53, "along c": 3.0}, "hole_density_of_states_mass_mₑ": 1.4, "effective_density_of_valence_states_at_300_K_per_cm3": 4.4e+19, "distance_to_the_next_valence_band_eV": 0.0}, "structure": {"cell": {"a": 8.155, "c": 20.59}, "sites": [["Na", "3a", 0, 0, 0], ["Na", "9e", 0.5, 0, 0], ["Er", "9d", 0.5, 0, 0.5], ["Y", "3b", 0, 0, 0.5], ["Se", "6c", 0, 0, 0.2434], ["Se", "18h", 0.1655, 0.8345, 0.0894]], "relaxed_in": "r²SCAN+rVV10", "starting_structure": "a calculated one from the Alexandria database"}, "ground_state": {"method": "r²SCAN+rVV10", "program": "our DFT code", "energy_above_hull_meV_per_atom": 0, "magnetic_order_without_4f_moments": "none"}, "notes_on_the_results": {"notes": ["Two bands meet at the conduction bottom, to within 5 meV.", "Two bands meet at the valence top, to within 5 meV."]}, "run_times": {"this_property": ["Our DFT code, r²SCAN+rVV10 single point with band energies (16 atoms, 3×3×3 k-mesh, bands at 19 k-points): 22 s on 4 vCPUs (Intel Xeon).", "Our DFT code, r²SCAN+rVV10 single point with band energies, 5 runs (16 atoms, 3×3×3 k-mesh): from 24 s (bands at 251 k-points) to 44 s (bands at 320 k-points) on 16 vCPUs (Intel Xeon), summing to 2.8 min.", "BoltzTraP2, band interpolation and Boltzmann transport (16 atoms, 6 bands, 595 irreducible k-points): 9 s on 4 vCPUs (AMD EPYC).", "Together these used 46 vCPU-minutes."]}}